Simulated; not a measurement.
{"formula": "K3PO3Se", "space_group": "P2_1/m", "property": "refractive index and optical absorption", "method": {"name": "r²SCAN by independent particles, moved to HSE06's gap, without excitons, local fields, phonons or spin–orbit coupling", "program": "dft", "known_error": "In our tests on 54 crystals with direct gaps over 1.2 eV, it missed the refractive index measured below the gap by 3% on average, while Abbe numbers were about a quarter too high, and absorption near the edge was often only half the measured."}, "notes": ["Local fields, which are strong in a molecule or a molecular ion, would lower the index most along its bonds, and can halve the birefringence.", "The remaining notes are on the crystal's structure and ground state.", "The gap in r²SCAN is typically 20 to 30% too narrow, by our tests."], "values": {"refractive_index_at_long_wavelengths": 1.71, "electronic_permittivity": 2.92, "refractive_index_at_589_nm": 1.74, "refractive_index_at_589_nm_by_polarisation": {"at 47° from c": 1.69, "along b": 1.7, "at 33° from a": 1.82}, "birefringence_at_long_wavelengths": 0.113, "birefringence_at_589_nm": 0.128, "abbe_number": 32, "onset_of_direct_absorption_at_1_per_μm_eV": 4.7, "onset_above_band_gap_eV": 0.21, "onset_of_direct_absorption_at_10_per_μm_eV": 5.75, "direct_absorption_at_589_nm_per_μm": 0, "efficiency_of_an_ideal_solar_cell_0.5_μm_thick_by_direct_absorption_percent": 0.0}, "structure": {"cell": {"a": 6.652, "b": 5.785, "c": 8.819, "beta": 103.78}, "sites": [["K", "2e", 0.1737, 0.25, 0.0322], ["K", "2e", 0.274, 0.25, 0.488], ["K", "2e", 0.736, 0.25, 0.2386], ["P", "2e", 0.8204, 0.25, 0.7045], ["O", "2e", 0.7081, 0.25, 0.5315], ["O", "4f", 0.0511, 0.5308, 0.2478], ["Se", "2e", 0.5747, 0.25, 0.8449]], "relaxed_in": "r²SCAN", "starting_structure": "a guess, made by putting other elements into another crystal's structure, and relaxing or resizing it with learned potentials"}, "ground_state": {"method": "r²SCAN", "program": "dft", "energy_above_hull_meV_per_atom": 0, "magnetic_order": "none"}, "notes_on_the_results": {"notes": ["Every transition is moved up by 0.58 eV, which makes the least direct gap 4.52 eV, as in HSE06. The band gap in HSE06 is 4.49 eV, and without phonons nothing is absorbed between the two.", "The transition across r²SCAN's least direct gap, at Γ, is weak: its Kane energy 2|p|²/m is 0.92 eV, as a mean over polarisations. The first transition at that point whose mean Kane energy is 1 eV or more lies 1.08 eV higher.", "Some polarisation reaches 1 per μm at 4.54 eV, and at 5.32 eV all of them do, a spread of 0.77 eV. The first polarisation lies along b and the last at 18° from a, 90° apart.", "Up to 12 eV, the mean ε₂, smoothed by 0.1 eV, has peaks of 2.0 at 6.0 eV, 6.1 at 7.1 eV and 3.1 at 8.7 eV.", "The onsets share the error of HSE06's gap. In our tests on crystals other than halides to which it gave 4 to 6 eV, HSE06 missed 14 measured band gaps by 0.4 eV on average, nearly always too narrow, and 28 edges of absorption by as much, either way."]}, "run_times": {"this_property": ["HSE06 single point with band energies (16 atoms, 18 k-points, bands at 6 k-points): 8 s on 16 vCPUs (AMD EPYC).", "r²SCAN single point with independent-particle optics (16 atoms, 60 k-points, 30-point k-mesh for the optics, 130 bands, k·p interpolation between the k-points): 35 s on 4 vCPUs (AMD EPYC).", "r²SCAN single point with independent-particle optics (16 atoms, 60 k-points, 1 k-point for the optics, 34 empty bands): 18 s on 4 vCPUs (AMD EPYC).", "Together these used 5.7 vCPU-minutes."]}}